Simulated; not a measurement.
{"formula": "Ca3Mg2Zn", "space_group": "Cmcm", "property": "relaxed structure and formation energy", "method": {"name": "r²SCAN", "program": "dft", "known_error": "On alloys and other crystals with few anions or none in our tests, it missed measured formation enthalpies by 0.05 eV per atom and volumes by 1.5% on average. Its competing phases and elements may have used any of our builds. Put on one zero, their energies agreed within 0.13 meV per atom in nine of ten, but about one magnetic run in fifty ended in another state."}, "notes": ["A learned potential took the relaxation's first steps, and DFT finished it. No distortion of lower symmetry was looked for, except any that an order of spins or orbitals brings, so the crystal may be unstable against one.", "The hull is built from a list of measured and predicted phases of these elements, in the same method. Most of those were relaxed by a learned potential and then loosely by DFT, which in a few left the potential's cell as it was.", "The states at the Fermi level are averaged over about 0.1 eV.", "A label such as Ca1 counts that element's sites, in the structure's order.", "The formation energy is relative to fcc Ca, hcp Mg and hcp Zn."], "caution": "Some of these results are doubtful; see the notes after them.", "structure": {"cell": {"a": 9.632, "b": 11.583, "c": 6.36}, "sites": [["Ca", "4c", 0, 0.0775, 0.25], ["Ca", "8g", 0.1773, 0.7678, 0.25], ["Mg", "8e", 0.3377, 0, 0], ["Zn", "4c", 0, 0.3398, 0.25]], "relaxed_in": "r²SCAN", "before_relaxation": {"source": "a calculated one from the Alexandria database", "space_group": "Cmcm", "cell": {"a": 9.623, "b": 11.557, "c": 6.439}, "sites": [["Ca", "4c", 0, 0.0764, 0.25], ["Ca", "8g", 0.1783, 0.7682, 0.25], ["Mg", "8e", 0.3345, 0, 0], ["Zn", "4c", 0, 0.3407, 0.25]]}}, "values": {"formation_energy_eV_per_atom": -0.056, "energy_above_hull_meV_per_atom": 95, "cohesive_energy_eV_per_atom": 1.91, "band_gap_eV": 0.0, "states_at_fermi_level_per_eV_per_atom": 0.72, "unenhanced_sommerfeld_coefficient_mJ_per_K2_per_mol_of_atoms": 1.7, "density_g_per_cm3": 2.19, "volume_Å3_per_atom": 29.57, "magnetic_order": "ferromagnetic", "kind_of_order_is_decided_in_this_method": false, "net_moment_μB_per_formula_unit": 0.49, "dimensions_of_bonding": 3, "is_polar": false, "nearest_neighbours_Å": {"Mg–Zn": 2.9, "Ca–Zn": 3.04}, "neighbours": {"Ca1": "1 Zn at 3.04 Å, 10 Ca at 3.65 to 4.03 Å and 4 Mg at 3.73 Å", "Ca2": "3 Zn (1 at 3.22 and 2 at 3.82 Å), 7 Ca at 3.42 to 4.03 Å and 4 Mg at 3.49 Å", "Mg": "2 Zn at 2.90 Å, 3 Mg (1 at 3.13 and 2 at 3.18 Å) and 6 Ca (4 at 3.49 and 2 at 3.73 Å)", "Zn": "4 Mg at 2.90 Å and 7 Ca (1 at 3.04, 2 at 3.22 and 4 at 3.82 Å)"}, "lowest_mixture_of_other_formulas": [{"formula": "CaMg2", "space_group": "P6_3/mmc", "share_of_atoms": 0.5, "formation_energy_eV_per_atom": -0.131, "structure_is_from": "the Materials Project"}, {"formula": "Ca2Zn", "space_group": "I4/mmm", "share_of_atoms": 0.5, "formation_energy_eV_per_atom": -0.171, "structure_is_by_analogy": true}], "energy_above_that_mixture_meV_per_atom": 95}, "notes_on_the_results": {"notes": ["Another structure of this formula, one from Alexandria in space group P4/mmm, lies 69 meV per atom below the crystal. That structure has a formation energy of −0.125 eV per atom and 28.9 Å³ per atom, and is listed with 6 atoms in its primitive cell. On its own mesh of k-points, that structure's gap is zero in r²SCAN.", "The magnetic order is undecided, since the lowest states are too close to rank with confidence. DFT often gives a metal weak moments that the real one lacks, so this one's may not be real."]}, "run_times": {"relaxation_and_ground_state": ["The learned potential PET-MAD, first guess at the structure, which DFT may not use (12 atoms): 13 s on 4 vCPUs (Intel Xeon).", "r²SCAN single point, 8 runs (12 atoms): from 10 s (90 k-points, light settings) to 91 s (90 k-points, spin-polarised, light settings) on 4 vCPUs, summing to 5.9 min.", "r²SCAN single point, 5 runs (12 atoms): from 6 s (250 k-points) to 32 s (90 k-points, spin-polarised, light settings) on 16 vCPUs, summing to 1.8 min.", "r²SCAN relaxation, 2 runs (12 atoms, 120 k-points): 9 s (4 steps) and 46 s (spin-polarised, 5 steps) on 16 vCPUs (Intel Xeon).", "r²SCAN single point with band energies (12 atoms, 250 k-points, bands at 134 k-points, spin-polarised): 26 s on 16 vCPUs (AMD EPYC).", "Together these used 74 vCPU-minutes."]}}